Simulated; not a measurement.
{"formula": "K3Lu(BO3)2", "space_group": "Pnnm", "property": "electric field gradients and quadrupole couplings", "method": {"name": "r²SCAN", "program": "dft", "known_error": "In our tests on 74 crystals, 83 quadrupole couplings of various elements lay typically 10% from the measured ones, and within 25% four times in five, though small ones can be far off."}, "notes": ["The gradients are for atoms at rest. Vzz is the tensor's principal value of largest size. A coupling is the size of eQVzz/h, for the isotope's tabulated quadrupole moment Q (Stone, IAEA, INDC(NDS)-0833, 2021). A site's number counts its element's sites in the structure's order.", "Spin–orbit coupling is left out, which can move the gradients at and beside Lu. In our tests it moved some heavy elements' by next to nothing, and Bi's in Bi₂Se₃ by over half.", "The remaining notes are on the crystal's structure and ground state.", "The gap in r²SCAN is typically 20 to 30% too narrow, by our tests."], "structure": {"cell": {"a": 6.749, "b": 9.26, "c": 5.483}, "sites": [["K", "2a", 0, 0, 0], ["K", "4g", 0.2273, 0.3326, 0], ["Lu", "2d", 0, 0.5, 0.5], ["B", "4g", 0.2347, 0.6666, 0], ["O", "4g", 0.3095, 0.8057, 0], ["O", "8h", 0.1962, 0.597, 0.2183]], "relaxed_in": "r²SCAN", "starting_structure": "a calculated one from the Alexandria database"}, "values": {"sites": {"K1": {"Vzz_1e21_V_per_m2": -3.95, "asymmetry": 0.14, "isotope": "39K", "quadrupole_coupling_size_MHz": 5.76, "highest_NQR_line_MHz": 2.89}, "K2": {"Vzz_1e21_V_per_m2": 6.08, "asymmetry": 0.1, "isotope": "39K", "quadrupole_coupling_size_MHz": 8.86, "highest_NQR_line_MHz": 4.44}, "Lu": {"Vzz_1e21_V_per_m2": 3.65, "asymmetry": 0.01, "isotope": "175Lu", "quadrupole_coupling_size_MHz": 308, "highest_NQR_line_MHz": 66.1}, "B": {"Vzz_1e21_V_per_m2": 2.6, "asymmetry": 0.01, "Vzz_axis": "at 89° to its shortest bond (to O)", "isotope": "11B", "quadrupole_coupling_size_MHz": 2.55, "highest_NQR_line_MHz": 1.28}, "O1": {"Vzz_1e21_V_per_m2": -6.77, "asymmetry": 0.69, "isotope": "17O", "quadrupole_coupling_size_MHz": 4.19, "highest_NQR_line_MHz": 1.17}, "O2": {"Vzz_1e21_V_per_m2": -6.99, "asymmetry": 0.66, "isotope": "17O", "quadrupole_coupling_size_MHz": 4.33, "highest_NQR_line_MHz": 1.21}}}, "ground_state": {"method": "r²SCAN", "program": "dft", "energy_above_hull_meV_per_atom": 0, "magnetic_order": "none"}, "notes_on_the_results": {"notes": ["Among the atoms of B, Vzz lies along 2 different directions.", "By Löwdin's projections, B's p orbital along the axis of Vzz holds 0.59 electrons, and the two across it 0.65 each on average. These counts move charge from anions to cations, so they compare only between sites with like neighbours, and to about 0.03 electron. In our tests an imbalance of under 0.2 electron followed the gradient poorly."]}, "run_times": {"this_property": ["r²SCAN single point with electric field gradients (24 atoms, 120 k-points): 8 s on 16 vCPUs (Intel Xeon).", "r²SCAN single point (24 atoms, 120 k-points): 12 s on 16 vCPUs (Intel Xeon).", "Together these used 5.3 vCPU-minutes."]}}